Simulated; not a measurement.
{"formula": "Cs2Na2CeS4", "space_group": "C2/m", "property": "electric field gradients and quadrupole couplings", "method": {"name": "r²SCAN+rVV10", "program": "dft", "known_error": "In our tests on 74 crystals, 83 quadrupole couplings of various elements lay typically 10% from the measured ones, and within 25% four times in five, though small ones can be far off."}, "notes": ["The gradients are for atoms at rest. Vzz is the tensor's principal value of largest size. A coupling is the size of eQVzz/h, for the isotope's tabulated quadrupole moment Q (Stone, IAEA, INDC(NDS)-0833, 2021). A site's number counts its element's sites in the structure's order.", "Spin–orbit coupling is left out, which can move the gradients at and beside Ce. In our tests it moved some heavy elements' by next to nothing, and Bi's in Bi₂Se₃ by over half.", "The remaining notes are on the crystal's structure and ground state.", "r²SCAN leaves the 4f electron of trivalent Ce at the Fermi level, which can make an insulator a metal. A partly filled 4f shell has several states in r²SCAN, and a calculation can end in one that is up to 0.1 eV per atom above the lowest.", "The gap in r²SCAN+rVV10 is typically 20 to 30% too narrow, by our tests."], "caution": "The crystal's structure or ground state is in some doubt; see the notes after the results.", "structure": {"cell": {"a": 15.926, "b": 4.331, "c": 7.988, "beta": 109.97}, "sites": [["Cs", "4i", 0.1368, 0, 0.5588], ["Na", "4i", 0.3207, 0, 0.0261], ["Ce", "2a", 0, 0, 0], ["S", "4i", 0.1823, 0, 0.1637], ["S", "4i", 0.4929, 0, 0.2205]], "relaxed_in": "r²SCAN+rVV10", "starting_structure": "a calculated one from the Alexandria database"}, "values": {"sites": {"Cs": {"Vzz_1e21_V_per_m2": -4.33, "asymmetry": 0.53, "isotope": "133Cs", "quadrupole_coupling_size_MHz": 0.359, "highest_NQR_line_MHz": 0.075}, "Na": {"Vzz_1e21_V_per_m2": 0.53, "asymmetry": 0.22, "Vzz_axis": "at 57° to its shortest bond (to S)", "isotope": "23Na", "quadrupole_coupling_size_MHz": 1.33, "highest_NQR_line_MHz": 0.67}, "Ce": {"Vzz_1e21_V_per_m2": 11.3, "asymmetry": 0.09}, "S1": {"Vzz_1e21_V_per_m2": -2.29, "asymmetry": 0.18, "isotope": "33S", "quadrupole_coupling_size_MHz": 3.84, "highest_NQR_line_MHz": 1.93}, "S2": {"Vzz_1e21_V_per_m2": -2.11, "asymmetry": 0.22, "isotope": "33S", "quadrupole_coupling_size_MHz": 3.54, "highest_NQR_line_MHz": 1.79}}}, "ground_state": {"method": "r²SCAN+rVV10", "program": "dft", "energy_above_hull_meV_per_atom": 35, "magnetic_order": "none"}, "notes_on_the_results": {"notes": ["The remaining notes are on the crystal's structure and ground state.", "Its Ce comes out tetravalent, with no moment, which is doubtful in a compound without N, O, F or Cl: in our tests Ce was trivalent in all 30 such compounds that had a gap and a measured structure, though most of their formulas ask for that. So the real crystal, if it exists, may have moments on Ce, and then a narrower gap or none, whatever the method's usual error."]}, "run_times": {"this_property": ["r²SCAN+rVV10 single point with electric field gradients (9 atoms, 160 k-points): 76 s on 4 vCPUs (Intel Xeon)."]}}